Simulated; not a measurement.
{"formula": "Y3AlTe6", "space_group": "Cmc2_1", "property": "refractive index and optical absorption", "method": {"name": "r²SCAN+rVV10 by independent particles, moved to HSE06's gap, without excitons, local fields, phonons or spin–orbit coupling", "program": "dft", "known_error": "In our tests on 54 crystals with direct gaps over 1.2 eV, it missed the refractive index measured below the gap by 3% on average, while Abbe numbers were about a quarter too high, and absorption near the edge was often only half the measured."}, "notes": ["If p, d or f levels of Te form a band edge, spin–orbit coupling mixes them, which can brighten a weak or forbidden transition, though not one that parity forbids, and can shrink the spread between polarisations.", "The onsets share the error of HSE06's gap. In our tests on 150 semiconductors to which it gave 1 to 4 eV, HSE06 missed the measured gap by 0.3 eV on average, and was up to about 1 eV too narrow in ionic ones.", "Coordinates of k are in the reciprocal axes of the conventional cell.", "The remaining notes are on the crystal's structure and ground state.", "The gap in r²SCAN+rVV10 is typically 20 to 30% too narrow, by our tests.", "With spin–orbit coupling a gap in r²SCAN+rVV10 is usually too narrow, so it needn't be nearer the real one than the gap without."], "caution": "Some of these results are doubtful; see the notes after them.", "structure": {"cell": {"a": 12.063, "b": 14.838, "c": 7.194}, "sites": [["Y", "4a", 0, 0.0947, 0], ["Y", "8b", 0.1806, 0.4031, 0.1102], ["Al", "4a", 0, 0.2943, 0.6467], ["Te", "4a", 0, 0.2791, 0.2856], ["Te", "4a", 0, 0.4589, 0.791], ["Te", "8b", 0.164, 0.0387, 0.3029], ["Te", "8b", 0.1698, 0.2303, 0.8287]], "relaxed_in": "r²SCAN+rVV10", "starting_structure": "a calculated one from the Alexandria database"}, "values": {"refractive_index_at_long_wavelengths": 2.89, "electronic_permittivity": 8.35, "refractive_index_at_589_nm": 3.44, "refractive_index_at_589_nm_by_polarisation": {"along a": 3.45, "along b": 3.48, "along c": 3.38}, "birefringence_at_long_wavelengths": 0.082, "birefringence_at_589_nm": 0.099, "abbe_number": null, "onset_of_direct_absorption_at_1_per_μm_eV": 1.95, "onset_above_band_gap_eV": 0.25, "onset_of_direct_absorption_at_10_per_μm_eV": 2.67, "direct_absorption_at_589_nm_per_μm": 4.7, "efficiency_of_an_ideal_solar_cell_0.5_μm_thick_by_direct_absorption_percent": 21.8}, "ground_state": {"method": "r²SCAN+rVV10", "program": "dft", "energy_above_hull_meV_per_atom": 42, "magnetic_order": "none"}, "notes_on_the_results": {"notes": ["Every transition is moved up by 0.36 eV, which makes the least direct gap 1.69 eV, as in HSE06. That is also its band gap.", "The transition across r²SCAN+rVV10's least direct gap, at the zone-boundary point k = (0, 1, 0), is forbidden or nearly so: its Kane energy 2|p|²/m is under 0.01 eV. The first transition at that point whose mean Kane energy is 1 eV or more lies 0.91 eV higher.", "Some polarisation reaches 1 per μm at 1.84 eV, and at 2.05 eV all of them do, a spread of 0.21 eV. By axis, it is first reached at 1.84 eV along a, 2.03 eV along b and 2.05 eV along c.", "Up to 9 eV, the mean ε₂, smoothed by 0.1 eV, has a peak of 13 at 4.5 eV.", "Light of 589 nm lies above the direct gap, so the index there is the real part of a complex one, which we haven't tested and which can change fast with the wavelength. The mean index rises by 0.2199 from 656 to 486 nm, for an Abbe number of 11.1, which doesn't count, since the crystal absorbs at or near those wavelengths.", "Sunlight (AM1.5G) offers 22.6 mA/cm² above the band gap of 1.69 eV, of which a film 500 nm thick on a mirror, with no reflection at its front, absorbs 17.1. With only the radiative loss of a perfect absorber with that gap, a film's efficiency would be 21.8%.", "Spin–orbit coupling, which is left out, narrows the least direct gap by 0.11 eV, and may move the onsets by as much.", "The remaining notes are on the crystal's structure and ground state.", "The ground state's band edges weren't searched for again with spin–orbit coupling, so its gap with that may be too wide."]}, "run_times": {"this_property": ["HSE06 single point with band energies (20 atoms, 36 k-points, bands at 6 k-points): 85 s on 32 vCPUs (AMD EPYC).", "r²SCAN+rVV10 single point with independent-particle optics (20 atoms, 32 k-points, 16-point k-mesh for the optics, 273 bands, k·p interpolation between the k-points): 3.6 min on 4 vCPUs (AMD EPYC).", "r²SCAN+rVV10 single point with independent-particle optics (20 atoms, 32 k-points, 1 k-point for the optics, 63 empty bands): 1.8 min on 4 vCPUs (AMD EPYC).", "Together these used 67 vCPU-minutes."]}}